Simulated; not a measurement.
{"conductor": "MoSi2 (C11b)", "space_group": "I4/mmm (139)", "shape": "a free-standing (110) film", "atoms_in_the_bare_cut's_repeat": "Mo13Si26", "cover_on_the_upper_face": "F", "nominal_thickness_nm_at_r²SCAN's_lattice": 2.94, "series": ["The (110) films of MoSi2 (C11b), with F on the upper face", "Covers on the 2.94 nm (110) film of MoSi2 (C11b)"], "about": "The ballistic conductance counts the channels that are open along the current, with the atoms at rest. It's the most that this perfect periodic structure could pass, with ideal contacts, and isn't a resistivity: a real line conducts far less once it's longer than a mean free path, and roughness can scatter its surface's states most.", "method": "Plane-wave PAW DFT in VASP, in r²SCAN, PBEsol and RPBE, at 450 eV, with the datasets F, Si and Mo_pv, about 13 Å of vacuum and no dipole correction. The structure is r²SCAN's, and in PBEsol and RPBE it's scaled evenly to that method's own bulk volume, without being relaxed again. The self-consistent run, which gives the work function, has a Gaussian smearing of 0.06 eV, and k-points that span 60 Å or more. In its fixed potential we took the bands and their slopes at 661 k-points in r²SCAN, on a mesh that is 2 times as fine near the Fermi level. Our own script then continued each level linearly across its cell of that mesh, found the chemical potential at 300 K, and averaged the number of open channels over the electrons' energies. The bulk's values are calculated likewise, along the same direction. The nominal thickness is that of a layer that holds the conductor's atoms at the bulk's mean volume for an atom. The adsorption energy is over the bare film and half of a molecule of F2, at 0 K and with no zero-point energy, so a negative one binds. 1 fΩ m² is 10⁻¹⁵ Ω m², and one quantum is 77.5 µS.", "structure_found_by": "It's a flat cut through the crystal. It keeps r²SCAN's bulk lattice along its plane, in the shortest repeat. PBEsol relaxed all its atoms, both as cut and from a shaken start with no symmetry. The shaken one ended no lower, to within 11 meV, so r²SCAN then relaxed the other. Longer repeats and other packings weren't searched, so it needn't be the lowest form, and a real film might reconstruct or break up. One F atom in each repeat was then set on the upper face at 6 places in turn, and the whole film was shaken and relaxed in PBEsol. Those ended up to 0.20 eV apart, and r²SCAN relaxed the lowest, in any symmetry that it nearly had and that cost it no energy. It did the same for the next that was over 0.02 eV higher, and this is the lower of the two. Other coverages, other orders and starts beneath the face weren't tried. The cover has one atom in each repeat of the bare film, or 5.6 per nm². It's perfectly ordered, so it changes the bands but scatters nothing. Its atoms lie 4.5 Å apart, in rows that are 3.9 Å apart and run at 60° to [1-1-1] and 60° to [1-10]. r²SCAN's relaxation has 0.1 eV of smearing, and k-points that span 40 Å or more. With those it also tried a start with parallel moments and one with mixed signs. No moment of 0.1 μB stayed that lowers the cell by 3 meV, so the final runs start with no spin.", "tests": "Our sums gave free electrons' exact conductance within 1% in one, two and three dimensions, but they can miscount at a node or a small gap, usually upwards, unless the mesh there is very fine. Several metals' bulk conductances are within about 1% of those that a second code, our DFT code, gave by another method, and CoSi's and CuAl2's within 3%. A finer mesh moved most tested bulks' by at most about 1%. In seven films, of Cu, Ru, Mo, NiAl, MoP, CoSi and NbAs, a cutoff of 600 eV, 5 Å more vacuum, denser k-points or a finer mesh for the bands moved r²SCAN's conductance by at most 1.1%, its excess energy by 0.4% and its work function by 0.03 eV (0.7%). ", "lab_check": "The conductance hasn't been checked against measurements. The work functions missed our check, on 24 clean faces of ten elements, in films of 1.5 nm or more, against Derry, Kern and Worth's recommended values (as arXiv:1902.07811 quotes them). On average r²SCAN's were 0.28 eV (5.9%) off, PBEsol's 0.20 eV (4.2%) and RPBE's 0.41 eV (8.7%), mostly too low, where our mark was 5%. Their changes between faces were 38 to 43% off, against a mark of 35%, though about 89% had the right sign.", "results": {"r²SCAN": {"ballistic_conductance_along": {"[1-1-1]": {"in_quanta_of_2e2_over_h_per_nm_of_width": 7.16, "per_area_of_the_cross_section_per_fOhm_m2": 0.188, "the_bulk's_per_fOhm_m2": 0.135, "over_the_bulk's": 1.39, "over_the_bare_film's": 0.887, "quanta_with_the_chemical_potential_shifted_by_eV": {"-0.2": 8.58, "-0.1": 7.12, "+0.1": 7.81, "+0.2": 7.31}, "conductivity_over_the_bulk's_if_all_states_had_one_lifetime": 0.885}, "[1-10]": {"in_quanta_of_2e2_over_h_per_nm_of_width": 7.45, "per_area_of_the_cross_section_per_fOhm_m2": 0.196, "the_bulk's_per_fOhm_m2": 0.113, "over_the_bulk's": 1.74, "over_the_bare_film's": 0.926, "quanta_with_the_chemical_potential_shifted_by_eV": {"-0.2": 8.66, "-0.1": 6.98, "+0.1": 8.59, "+0.2": 8.29}, "conductivity_over_the_bulk's_if_all_states_had_one_lifetime": 1.23}}, "density_of_states_at_the_chemical_potential_per_eV_and_atom_of_the_conductor": 0.176, "the_bulk's_density_of_states": 0.0679, "mean_of_the_two_faces'_work_functions_eV": 4.85, "adsorption_energy_eV_per_atom": -3.76}, "PBEsol": {"lengths_scaled_by": 0.9975, "ballistic_conductance_along": {"[1-1-1]": {"in_quanta_of_2e2_over_h_per_nm_of_width": 7.94, "per_area_of_the_cross_section_per_fOhm_m2": 0.209, "the_bulk's_per_fOhm_m2": 0.156, "over_the_bulk's": 1.35, "over_the_bare_film's": 0.878, "quanta_with_the_chemical_potential_shifted_by_eV": {"-0.2": 9.48, "-0.1": 7.62, "+0.1": 8.43, "+0.2": 8.04}, "conductivity_over_the_bulk's_if_all_states_had_one_lifetime": 0.879}, "[1-10]": {"in_quanta_of_2e2_over_h_per_nm_of_width": 8.35, "per_area_of_the_cross_section_per_fOhm_m2": 0.22, "the_bulk's_per_fOhm_m2": 0.122, "over_the_bulk's": 1.81, "over_the_bare_film's": 0.902, "quanta_with_the_chemical_potential_shifted_by_eV": {"-0.2": 9.45, "-0.1": 7.41, "+0.1": 8.89, "+0.2": 8.63}, "conductivity_over_the_bulk's_if_all_states_had_one_lifetime": 1.31}}, "density_of_states_at_the_chemical_potential_per_eV_and_atom_of_the_conductor": 0.195, "the_bulk's_density_of_states": 0.0801, "mean_of_the_two_faces'_work_functions_eV": 4.91, "adsorption_energy_eV_per_atom": -3.61}, "RPBE": {"lengths_scaled_by": 1.0085, "ballistic_conductance_along": {"[1-1-1]": {"in_quanta_of_2e2_over_h_per_nm_of_width": 7.63, "per_area_of_the_cross_section_per_fOhm_m2": 0.199, "the_bulk's_per_fOhm_m2": 0.145, "over_the_bulk's": 1.37, "over_the_bare_film's": 0.897, "quanta_with_the_chemical_potential_shifted_by_eV": {"-0.2": 9.52, "-0.1": 7.5, "+0.1": 7.97, "+0.2": 7.69}, "conductivity_over_the_bulk's_if_all_states_had_one_lifetime": 0.88}, "[1-10]": {"in_quanta_of_2e2_over_h_per_nm_of_width": 7.85, "per_area_of_the_cross_section_per_fOhm_m2": 0.205, "the_bulk's_per_fOhm_m2": 0.116, "over_the_bulk's": 1.77, "over_the_bare_film's": 0.94, "quanta_with_the_chemical_potential_shifted_by_eV": {"-0.2": 9.63, "-0.1": 7.26, "+0.1": 8.47, "+0.2": 8.15}, "conductivity_over_the_bulk's_if_all_states_had_one_lifetime": 1.28}}, "density_of_states_at_the_chemical_potential_per_eV_and_atom_of_the_conductor": 0.199, "the_bulk's_density_of_states": 0.0802, "mean_of_the_two_faces'_work_functions_eV": 4.75, "adsorption_energy_eV_per_atom": -3.44}}, "agreement_on_the_conductance_per_area": {"[1-1-1]": {"range_across_methods_as_percent_of_their_mean": 11, "it_is": "above the bulk's in every method"}, "[1-10]": {"range_across_methods_as_percent_of_their_mean": 12, "it_is": "above the bulk's in every method"}}, "inside_the_film": {"about": "In r²SCAN. The shares of the conductance along [1-1-1] weigh each state by its projections on the atoms' spheres, which favour d orbitals.", "layers": 13, "spacings_of_the_top_layers_in_the_bulk_and_here_A": [[2.265, 2.283], [2.265, 2.267], [2.265, 2.264]], "the_cover": {"atoms_per_nm2": 5.6, "height_over_the_conductor's_highest_atom_A": 1.66, "bonds_within_1.25_times_its_shortest_A": {"Si": [1.66]}, "percent_of_the_conductance": 1.0}, "percent_of_the_conductance_by_layer_from_the_top": [["MoSi2", 22.6], ["MoSi2", 5.6], ["MoSi2", 4.5], ["MoSi2", 4.2], ["MoSi2", 3.7], ["MoSi2", 3.7], ["MoSi2", 3.5], ["MoSi2", 3.6], ["MoSi2", 4.0], ["MoSi2", 4.4], ["MoSi2", 4.9], ["MoSi2", 5.6], ["MoSi2", 28.7]], "surface_states": {"about": "States with over three quarters of their weight within 5 Å of the outermost atoms. We haven't tested which of them are topological.", "percent_of_the_conductance": 47, "percent_of_the_atoms_that_lie_there": 40}}, "structure_in_r²SCAN": {"repeat_A": [[4.5187, 0.0, 0.0], [2.2478, 3.9199, 0.0]], "currents'_directions": {"[1-1-1]": [1.0, 0.0, 0.0], "[1-10]": [0.501, -0.865, 0.0]}, "atoms_A": [["Si", 4.505, 2.621, 7.493], ["Si", 2.303, 1.345, 7.494], ["Mo", 0.021, 0.023, 7.572], ["Si", 1.133, 0.667, 9.725], ["Si", 5.676, 3.299, 9.725], ["Mo", 3.405, 1.983, 9.767], ["Si", 4.525, 2.632, 12.009], ["Si", 2.286, 1.335, 12.009], ["Mo", 0.022, 0.024, 12.014], ["Si", 1.139, 0.671, 14.273], ["Si", 5.673, 3.297, 14.273], ["Mo", 3.406, 1.984, 14.276], ["Si", 4.523, 2.631, 16.541], ["Si", 2.292, 1.338, 16.541], ["Mo", 0.024, 0.025, 16.539], ["Si", 1.14, 0.671, 18.808], ["Si", 5.677, 3.299, 18.808], ["Mo", 3.408, 1.985, 18.803], ["Si", 4.524, 2.632, 21.075], ["Si", 2.295, 1.34, 21.075], ["Mo", 0.026, 0.026, 21.068], ["Si", 1.143, 0.673, 23.343], ["Si", 5.679, 3.301, 23.342], ["Mo", 3.411, 1.987, 23.333], ["Si", 4.528, 2.634, 25.609], ["Si", 2.297, 1.341, 25.612], ["Mo", 0.029, 0.028, 25.596], ["Si", 1.146, 0.675, 27.876], ["Si", 5.68, 3.301, 27.882], ["Mo", 3.413, 1.988, 27.858], ["Si", 4.533, 2.637, 30.162], ["Si", 2.295, 1.34, 30.132], ["Mo", 0.033, 0.03, 30.115], ["Si", 1.155, 0.68, 32.438], ["Si", 5.694, 3.309, 32.416], ["Mo", 3.426, 1.995, 32.355], ["Si", 4.522, 2.63, 34.57], ["Si", 2.286, 1.335, 34.918], ["Mo", 0.018, 0.021, 34.571], ["F", 2.215, 1.294, 36.577]]}, "run_times": ["r²SCAN relaxation of a bulk crystal, in VASP, 2 runs (3 atoms): 66 to 120 s each on 16 vCPUs (AMD EPYC).", "r²SCAN bands of a bulk crystal, in VASP (3 atoms): 1,870 s on 32 vCPUs (AMD EPYC).", "PBEsol relaxation of a bulk crystal, in VASP, 2 runs (3 atoms): 22 to 82 s each on 16 vCPUs (AMD EPYC).", "PBEsol bands of a bulk crystal, in VASP (3 atoms): 636 s on 32 vCPUs (AMD EPYC).", "RPBE relaxation of a bulk crystal, in VASP, 2 runs (3 atoms): 21 to 88 s each on 16 vCPUs (AMD EPYC).", "RPBE bands of a bulk crystal, in VASP (3 atoms): 575 s on 32 vCPUs (AMD EPYC).", "PBEsol relaxation of a film, in VASP, 10 runs (39 to 40 atoms): 343 to 6,165 s each on 32 vCPUs (AMD EPYC, Intel Xeon).", "r²SCAN relaxation of a film, in VASP, 3 runs (39 to 40 atoms): 4,613 to 11,594 s each on 32 vCPUs (AMD EPYC, Intel Xeon).", "r²SCAN single point of a film, in VASP, 7 runs (39 to 40 atoms): 857 to 6,275 s each on 32 vCPUs (AMD EPYC, Intel Xeon).", "r²SCAN bands of a film, in VASP, 2 runs (39 to 40 atoms): 17,538 to 24,802 s each on 32 vCPUs (AMD EPYC, Intel Xeon).", "r²SCAN single point of a bulk crystal, in VASP (3 atoms): 159 s on 16 vCPUs (Intel Xeon).", "PBEsol bands of a film, in VASP, 2 runs (39 to 40 atoms): 3,886 to 8,519 s each on 32 vCPUs (AMD EPYC, Intel Xeon).", "PBEsol single point of a bulk crystal, in VASP (3 atoms): 127 s on 16 vCPUs (AMD EPYC).", "RPBE bands of a film, in VASP, 2 runs (39 to 40 atoms): 4,125 to 8,714 s each on 32 vCPUs (Intel Xeon).", "RPBE single point of a bulk crystal, in VASP (3 atoms): 90 s on 16 vCPUs (Intel Xeon).", "PBEsol relaxation of a film, in VASP, which ended unfinished, 3 runs (40 atoms): 8,787 to 9,748 s each on 32 vCPUs (AMD EPYC).", "r²SCAN relaxation of a molecule, in VASP, 2 runs (2 atoms): 22 to 31 s each on 16 vCPUs (AMD EPYC).", "r²SCAN single point of a molecule, in VASP (2 atoms): 42 s on 16 vCPUs (AMD EPYC).", "PBEsol single point of a film, in VASP (39 atoms): 759 s on 32 vCPUs (AMD EPYC).", "PBEsol relaxation of a molecule, in VASP, 2 runs (2 atoms): 6 to 47 s each on 16 vCPUs (AMD EPYC).", "PBEsol single point of a molecule, in VASP (2 atoms): 12 s on 16 vCPUs (AMD EPYC).", "RPBE single point of a film, in VASP (39 atoms): 849 s on 32 vCPUs (Intel Xeon).", "RPBE relaxation of a molecule, in VASP, 2 runs (2 atoms): 8 to 17 s each on 16 vCPUs (AMD EPYC).", "RPBE single point of a molecule, in VASP (2 atoms): 12 s on 16 vCPUs (AMD EPYC)."]}